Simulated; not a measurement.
{"formula": "SrLa2Mn2O7", "space_group": "I4mm", "property": "magnetic ground state among collinear orders", "method": {"name": "r²SCAN+U (U = 1.7 eV on Mn)", "program": "dft", "known_error": "On oxides and halides with a U in our tests, it told rightly whether a magnet has a net moment or is an antiferromagnet in 158 of 184, missed measured ordered moments by 0.3 μB on average, and gave an order to 10 of 11 that really have none. Its competing phases and elements may have used any of our builds. Put on one zero, their energies agreed within 0.13 meV per atom in nine of ten, but about one magnetic run in fifty ended in another state."}, "notes": ["The moments are spins alone, and a site's is that within a sphere whose radius is about 0.4 of its atom's shortest bond.", "A label such as Mn1 counts that element's sites, in the structure's order.", "The polarisation is averaged over about 0.1 eV."], "caution": "Some of these results are doubtful; see the notes after them.", "structure": {"cell": {"a": 3.89, "c": 20.442}, "sites": [["Sr", "2a", 0, 0, 0], ["La", "2a", 0, 0, 0.1788], ["La", "2a", 0, 0, 0.3656], ["Mn", "2a", 0, 0, 0.5843], ["Mn", "2a", 0, 0, 0.7801], ["O", "2a", 0, 0, 0.4773], ["O", "2a", 0, 0, 0.6861], ["O", "2a", 0, 0, 0.8797], ["O", "4b", 0, 0.5, 0.0909], ["O", "4b", 0, 0.5, 0.2803]], "relaxed_in": "r²SCAN+U (U = 1.7 eV on Mn)", "starting_structure": "a calculated one from the Alexandria database"}, "values": {"magnetic_order": "ferromagnetic", "kind_of_order_is_decided_in_this_method": false, "net_moment_μB_per_formula_unit": 8.0, "magnetisation_T": 0.6, "site_moments_μB": {"Mn1": 3.51, "Mn2": 3.32, "O1": 0.04}, "spin_polarisation_at_fermi_level_percent": 100, "whole_band_gap_of_the_insulating_spin_eV": 3.74, "list_of_orders": [{"order": "spins opposed in none of the Mn1–Mn1 pairs at 3.89 Å, none of the Mn2–Mn2 pairs at 3.89 Å, none of the Mn1–Mn2 pairs at 4.00 Å and half at 6.80 Å", "energy_meV_per_magnetic_atom": -0.2}, {"order": "parallel spins", "energy_meV_per_magnetic_atom": 0}, {"order": "spins opposed in none of the Mn1–Mn1 pairs at 3.89 Å, none of the Mn2–Mn2 pairs at 3.89 Å, all of the Mn1–Mn2 pairs at 4.00 Å and half at 6.80 Å", "energy_meV_per_magnetic_atom": 81}, {"order": "spins opposed in all of the Mn1–Mn1 pairs at 3.89 Å, all of the Mn2–Mn2 pairs at 3.89 Å, all of the Mn1–Mn2 pairs at 4.00 Å and 3/4 at 6.80 Å", "energy_meV_per_magnetic_atom": 373}]}, "ground_state": {"method": "r²SCAN+U", "program": "dft", "energy_above_hull_meV_per_atom": 13}, "notes_on_the_results": {"notes": ["By their coarse meshes of k-points, the list's energies can be several meV off.", "Another structure of this formula, one built by analogy with a form of SrLa₂Al₂O₇, in space group I4/mmm, lies 8 meV per atom below the crystal.", "The magnetic order is undecided, since the lowest states are too close to rank with confidence. One of them has opposed spins and no net moment, and the values are for another. The pairs that O bridges at over 140° are Mn–O–Mn at 3.89 Å (172 to 180°) and 4.00 Å (180°).", "This is the lowest state found from 11 collinear starts. The list's distances and energies, per Mn, are from rougher runs with fewer k-points, on the structure relaxed from parallel spins. With the two compared states relaxed and with the full k-points, the best other state lies within 0.1 meV per Mn of it. The list leaves out further states, from +81 up.", "The Mn ions lie on a symmetry axis and, by a rough count from the net moment, may have their d level partly filled, and no run started from a Jahn–Teller distortion that alternates from ion to ion. So r²SCAN+U could have missed a gap that needs such a distortion, or an order of the orbitals or charges.", "The electrons with a U may settle in several states, and this is the lowest that a search found in this cell.", "It is a half-metal, with its gap in the minority spin.", "The crystal comes out as a metal with its U, which suits insulators: a U favours moments, and an order of charges or orbitals that would open a gap can be missed."]}}